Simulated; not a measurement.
{"material": "amorphous SiO₂/largely crystalline HfO₂ with an oxide layer of 50% Lu and 50% Pm", "family": "dipole layers between amorphous silica and largely crystalline hafnia", "design": {"dopant": "Lu", "codopant": "Pm", "share": 50}, "added_cations_1e14_per_cm2": {"Lu": 3.63, "Pm": 3.63}, "method": "Learned potentials made this structure. NEP89 quenched the two films, and PET-MAD relaxed them, and then, with every mass set to 25 u, melted the middle of the stack at 5000 K, held it at 3200 K for 4.5 ps, cooled it to 1400 K in 9 ps and then to 100 K, and relaxed it. r²SCAN in our DFT code at 500 eV (PAW, Γ point, dipole correction) then relaxed it for up to 12 steps, towards 0.12 eV/Å. Atoms tagged 0 stayed where the potentials put them, and those tagged 2 moved as one body. The undoped stacks' and crystalline oxides' values were calculated beforehand in our DFT code, with the same PAW files. A threshold shift is the vacuum step of a blank, which is the same stack with a layer of HfO₂, less this stack's. The learned potential is poor for open 4f shells, so it melted La in place of Pm, and only the DFT relaxation tells the two apart. There Pm is trivalent, with its 4f electrons held in the core, so their levels are left out of the gap.", "check_against_measurements": "This method missed its check: for six elements, differences between mean shifts were 0.32 V off, where 0.25 was allowed and predicting no change gives 0.44. That supports a large change's direction, and not its size. The other quantities are unchecked. No measured shift was compared for Lu. No measured shift was compared for Pm.", "limits": "There is no silicon channel, gate metal or fixed charge, and the layer was put at the interface by hand. The potentials have no explicit long-range electrostatics. PET-MAD's energies favour large dipoles more than r²SCAN's do, so it probably exaggerates differences between layers. The slab's free faces can set its gap. The melt's height is fixed by an assumed volume for each oxide, which the added thickness mostly repeats.", "note": "This is one small glass. Its step scatters from glass to glass by 0.6 to 1.2 V, depending on the layer, so only the mean of many is a prediction. A state's shares are as our DFT code divides it among the atoms, and another division would give other shares.", "caution": "Some of these results are doubtful; see the notes after them.", "zero_of_the_shifts": "The blank only adds HfO₂ to HfO₂, which should shift nothing, yet its vacuum step lies 0.26 ± 0.05 V from that of the stack with no layer, for an unknown cause. So the zero of these shifts is unsure by about that much, and those from the blank were mostly more negative than the measured ones.", "threshold_shift_of_all_cells_V": {"mean": -0.48, "standard_error": 0.073, "cells": 127, "mean_from_the_stack_with_no_layer": -0.215}, "r2SCAN": {"vacuum_step_hafnia_less_silica_eV": -1.507, "slab_gap_eV": 4.08, "highest_filled_state_shares": {"O": 0.91, "Si": 0.02, "Hf": 0.0, "Lu": 0.06, "Pm": 0.0}, "lowest_empty_state_shares": {"O": 0.38, "Si": 0.0, "Hf": 0.61, "Lu": 0.0, "Pm": 0.0}, "threshold_shift_V": -0.334, "largest_force_left_eV_per_angstrom": 0.116, "dopants": {"Lu": {"effective_coordination_number": 5.15, "oxygen_bond_angstrom": 2.2, "share_of_its_oxygens_on_Si": 0.59, "share_of_its_oxygens_on_Hf": 0.41}, "Pm": {"effective_coordination_number": 5.38, "oxygen_bond_angstrom": 2.366, "share_of_its_oxygens_on_Si": 0.74, "share_of_its_oxygens_on_Hf": 0.26}}, "Si_O_Si_bridges": 35, "oxygens_on_one_Si": 26, "O_O_bonds": 0}, "structure_from_the_learned_potentials": {"cell_angstrom": [10.5, 10.5, 29.0], "elements": "O Si O Si O O Si Si O Si O Si O O O O Si O O O O Si Si O O O Si O O O O O Si O O O O Si O O O O Si O O Si Si Si O O O Si O O Si O O O O O O Si Si O O O O O Si Si Si Si O Hf O O Hf O O O Hf Hf O O O Hf O Hf O Hf O O Hf O O O O Hf O O O O O Hf Hf O O Hf Hf O O Hf Hf O Hf O O Hf O O O O O O O O Hf O Hf O Hf O O O O O O Hf O O O Hf Hf Hf Lu O O Lu O O O O O Pm Pm Pm O Pm Lu O O O O Lu", "tags": "00111000011111000101011110011001010101110110101111110011011000000000001111222222211212111121222212111111212122222222212111122221112212121111211111111111111111111111", "positions_angstrom": [[10.264, 2.8, 5.28], [2.263, 7.018, 6.825], [0.937, 2.502, 11.868], [9.317, 5.394, 16.263], [3.609, 6.608, 10.803], [3.798, 2.827, 8.069], [10.419, 5.594, 7.32], [8.931, 3.667, 5.789], [3.517, 6.931, 5.822], [3.694, 5.127, 11.648], [3.889, 3.924, 10.557], [3.974, 2.555, 9.666], [7.804, 4.53, 11.772], [7.346, 0.261, 10.319], [2.628, 7.058, 8.405], [5.298, 7.05, 7.645], [6.586, 6.3, 8.238], [0.144, 4.245, 13.749], [7.691, 7.498, 8.303], [8.888, 6.41, 10.365], [1.378, 5.684, 6.641], [3.078, 7.911, 14.787], [8.331, 0.415, 14.158], [9.138, 2.701, 9.836], [0.71, 0.184, 10.872], [4.754, 1.205, 6.128], [3.985, 2.627, 6.465], [5.377, 1.742, 9.878], [1.457, 7.577, 14.511], [5.816, 10.239, 8.099], [1.142, 0.468, 5.91], [2.232, 10.378, 18.222], [9.658, 3.0, 8.35], [0.915, 9.656, 16.277], [2.437, 2.69, 5.917], [2.49, 3.485, 15.123], [10.167, 6.987, 8.097], [7.44, 5.946, 11.049], [2.797, 1.576, 10.167], [0.439, 5.105, 16.249], [7.506, 3.908, 5.003], [1.684, 8.398, 10.408], [5.879, 0.107, 9.719], [3.308, 9.922, 7.22], [3.491, 6.396, 15.229], [5.055, 7.336, 6.058], [0.641, 9.493, 9.811], [9.075, 7.505, 9.157], [6.425, 5.742, 9.755], [8.759, 1.582, 13.107], [9.629, 8.884, 9.752], [1.827, 1.238, 11.418], [1.452, 8.335, 6.316], [1.031, 9.946, 8.317], [2.228, 6.957, 9.94], [5.013, 9.602, 10.653], [5.306, 8.948, 5.834], [1.254, 5.774, 10.251], [4.981, 5.448, 12.541], [5.923, 6.235, 5.192], [10.247, 4.506, 8.502], [1.723, 9.815, 6.895], [6.281, 4.722, 5.764], [6.855, 5.044, 7.253], [4.933, 3.802, 5.836], [8.547, 2.899, 7.172], [9.44, 5.187, 6.099], [0.447, 2.175, 7.765], [0.943, 2.064, 6.196], [4.836, 10.209, 6.793], [2.456, 10.105, 16.628], [9.374, 1.603, 17.026], [3.037, 0.876, 15.832], [0.317, 9.146, 18.472], [0.609, 6.384, 23.934], [0.604, 8.826, 23.996], [9.358, 2.438, 23.573], [2.355, 6.434, 21.975], [4.104, 6.383, 23.932], [2.356, 1.186, 21.991], [2.355, 7.68, 23.564], [1.7, 5.171, 14.544], [2.668, 2.584, 18.455], [9.355, 9.158, 22.182], [3.326, 8.804, 16.152], [5.858, 2.438, 23.573], [7.263, 7.386, 19.334], [5.825, 0.736, 19.595], [3.947, 8.552, 13.601], [2.599, 6.324, 19.604], [5.852, 6.438, 21.975], [2.791, 5.23, 17.91], [0.608, 5.021, 22.457], [2.356, 3.904, 22.176], [7.606, 8.826, 23.997], [0.606, 3.583, 23.992], [7.663, 0.341, 20.338], [9.356, 7.682, 23.566], [8.399, 2.423, 18.104], [9.16, 5.668, 17.878], [0.203, 2.417, 16.684], [9.204, 8.596, 17.032], [4.012, 0.268, 20.303], [7.246, 8.419, 17.682], [4.106, 10.273, 22.473], [1.681, 7.77, 18.651], [9.358, 6.434, 21.978], [6.705, 3.374, 17.162], [7.607, 10.274, 22.476], [5.857, 3.909, 22.178], [7.607, 1.141, 23.95], [2.356, 2.436, 23.574], [0.606, 10.273, 22.474], [9.36, 3.904, 22.174], [7.609, 5.02, 22.455], [0.609, 1.139, 23.95], [4.104, 8.824, 23.994], [9.416, 1.339, 19.915], [4.107, 1.138, 23.949], [6.025, 5.008, 18.173], [4.097, 5.101, 20.425], [5.816, 2.182, 15.768], [0.469, 2.553, 19.798], [5.857, 9.162, 22.186], [7.61, 3.583, 23.988], [5.856, 1.19, 21.991], [5.855, 7.68, 23.564], [8.172, 4.263, 15.911], [10.156, 8.357, 15.245], [9.709, 0.417, 18.107], [4.106, 5.02, 22.457], [2.355, 9.159, 22.183], [7.679, 5.072, 20.396], [9.357, 1.185, 21.992], [9.671, 8.184, 19.679], [7.604, 6.386, 23.928], [0.524, 10.482, 20.255], [2.228, 1.221, 19.79], [0.652, 5.399, 20.015], [6.192, 9.978, 18.146], [4.105, 3.581, 23.99], [9.221, 6.306, 19.788], [4.613, 6.157, 16.993], [5.868, 5.982, 19.894], [7.616, 2.052, 11.291], [6.119, 7.374, 16.512], [5.954, 2.393, 12.752], [5.035, 7.911, 11.867], [8.674, 1.077, 15.677], [9.474, 9.728, 14.065], [2.556, 0.841, 12.814], [5.13, 4.469, 16.02], [2.403, 5.054, 12.609], [6.453, 4.242, 13.873], [0.749, 2.011, 14.205], [10.406, 4.453, 11.362], [6.958, 7.144, 11.975], [4.819, 0.737, 13.881], [3.808, 2.756, 16.65], [6.873, 10.305, 14.053], [9.15, 6.628, 15.212], [4.448, 7.098, 18.872], [5.552, 2.313, 18.487], [0.982, 3.957, 18.144]]}, "structure_after_r2SCAN": {"cell_angstrom": [10.5, 10.5, 29.0], "elements": "O Si O Si O O Si Si O Si O Si O O O O Si O O O O Si Si O O O Si O O O O O Si O O O O Si O O O O Si O O Si Si Si O O O Si O O Si O O O O O O Si Si O O O O O Si Si Si Si O Hf O O Hf O O O Hf Hf O O O Hf O Hf O Hf O O Hf O O O O Hf O O O O O Hf Hf O O Hf Hf O O Hf Hf O Hf O O Hf O O O O O O O O Hf O Hf O Hf O O O O O O Hf O O O Hf Hf Hf Lu O O Lu O O O O O Pm Pm Pm O Pm Lu O O O O Lu", "tags": "00111000011111000101011110011001010101110110101111110011011000000000001111222222211212111121222212111111212122222222212111122221112212121111211111111111111111111111", "positions_angstrom": [[10.264, 2.8, 5.28], [2.263, 7.018, 6.825], [0.897, 2.581, 11.674], [9.126, 5.49, 15.93], [3.595, 6.612, 10.774], [3.798, 2.827, 8.069], [10.419, 5.594, 7.32], [8.931, 3.667, 5.789], [3.517, 6.931, 5.822], [3.724, 5.124, 11.577], [3.932, 3.935, 10.485], [4.004, 2.548, 9.646], [7.77, 4.521, 11.74], [7.383, 0.258, 10.248], [2.628, 7.058, 8.405], [5.298, 7.05, 7.645], [6.586, 6.3, 8.238], [0.018, 4.332, 13.49], [7.691, 7.498, 8.303], [8.875, 6.363, 10.329], [1.378, 5.684, 6.641], [2.929, 7.964, 14.525], [8.164, 0.439, 13.908], [9.112, 2.74, 9.826], [0.693, 0.207, 10.84], [4.754, 1.205, 6.128], [3.985, 2.627, 6.465], [5.418, 1.744, 9.828], [1.329, 7.619, 14.201], [5.816, 10.239, 8.099], [1.142, 0.468, 5.91], [2.053, 10.402, 17.919], [9.658, 3.0, 8.35], [0.79, 9.784, 15.887], [2.437, 2.69, 5.917], [2.228, 3.534, 15.014], [10.167, 6.987, 8.097], [7.423, 5.954, 11.042], [2.852, 1.543, 10.147], [0.241, 5.195, 15.998], [7.506, 3.908, 5.003], [1.716, 8.434, 10.407], [5.9, 0.099, 9.693], [3.308, 9.922, 7.22], [3.354, 6.444, 14.931], [5.055, 7.336, 6.058], [0.643, 9.493, 9.808], [9.076, 7.496, 9.156], [6.398, 5.754, 9.756], [8.636, 1.699, 12.989], [9.643, 8.854, 9.777], [1.792, 1.292, 11.338], [1.452, 8.335, 6.316], [1.031, 9.946, 8.317], [2.201, 6.971, 9.939], [5.022, 9.626, 10.629], [5.306, 8.948, 5.834], [1.183, 5.84, 10.277], [5.02, 5.472, 12.452], [5.923, 6.235, 5.192], [10.247, 4.506, 8.502], [1.723, 9.815, 6.895], [6.281, 4.722, 5.764], [6.855, 5.044, 7.253], [4.933, 3.802, 5.836], [8.547, 2.899, 7.172], [9.44, 5.187, 6.099], [0.447, 2.175, 7.765], [0.943, 2.064, 6.196], [4.836, 10.209, 6.793], [2.324, 10.146, 16.332], [9.168, 1.618, 16.716], [3.041, 0.893, 15.612], [0.155, 9.194, 18.138], [0.443, 6.48, 23.582], [0.438, 8.922, 23.643], [9.192, 2.534, 23.22], [2.189, 6.529, 21.623], [3.938, 6.479, 23.58], [2.19, 1.282, 21.639], [2.189, 7.775, 23.212], [1.558, 5.238, 14.32], [2.52, 2.604, 18.128], [9.189, 9.254, 21.83], [3.152, 8.802, 15.921], [5.692, 2.534, 23.221], [7.098, 7.529, 18.967], [5.666, 0.802, 19.241], [3.839, 8.666, 13.411], [2.43, 6.388, 19.22], [5.686, 6.533, 21.622], [2.668, 5.256, 17.567], [0.442, 5.116, 22.105], [2.19, 4.0, 21.824], [7.44, 8.922, 23.645], [0.44, 3.678, 23.639], [7.494, 0.427, 19.997], [9.19, 7.778, 23.213], [8.246, 2.494, 17.799], [8.874, 5.78, 17.523], [-0.028, 2.437, 16.301], [9.107, 8.647, 16.706], [3.859, 0.326, 19.957], [7.12, 8.524, 17.298], [3.94, 10.368, 22.121], [1.479, 7.771, 18.204], [9.192, 6.53, 21.626], [6.564, 3.473, 16.876], [7.441, 10.37, 22.123], [5.691, 4.004, 21.826], [7.441, 1.236, 23.598], [2.19, 2.531, 23.221], [0.44, 10.368, 22.122], [9.194, 4.0, 21.822], [7.443, 5.116, 22.102], [0.443, 1.234, 23.598], [3.938, 8.92, 23.641], [9.251, 1.426, 19.579], [3.941, 1.234, 23.596], [5.858, 5.105, 17.862], [3.946, 5.22, 20.081], [5.707, 2.262, 15.447], [0.318, 2.611, 19.444], [5.691, 9.258, 21.834], [7.444, 3.679, 23.636], [5.69, 1.286, 21.639], [5.689, 7.776, 23.212], [8.011, 4.325, 15.565], [10.033, 8.426, 14.904], [9.543, 0.464, 17.804], [3.94, 5.116, 22.104], [2.189, 9.254, 21.83], [7.505, 5.192, 20.051], [9.191, 1.28, 21.64], [9.534, 8.253, 19.376], [7.438, 6.481, 23.576], [0.357, 10.554, 19.929], [2.06, 1.258, 19.461], [0.478, 5.447, 19.628], [6.053, 10.08, 17.772], [3.939, 3.677, 23.637], [9.068, 6.384, 19.427], [4.482, 6.244, 16.666], [5.709, 6.135, 19.545], [7.478, 2.101, 11.164], [5.973, 7.464, 16.172], [5.767, 2.364, 12.561], [5.07, 7.919, 11.823], [8.374, 1.001, 15.476], [9.328, 9.792, 13.756], [2.444, 0.956, 12.788], [5.023, 4.536, 15.7], [2.441, 4.976, 12.523], [6.345, 4.132, 13.704], [0.616, 2.14, 13.955], [10.287, 4.448, 11.191], [7.011, 7.184, 11.95], [4.708, 0.761, 13.716], [3.697, 2.822, 16.375], [6.722, 10.298, 13.719], [9.001, 6.709, 14.864], [4.255, 7.21, 18.522], [5.394, 2.403, 18.169], [0.854, 3.969, 17.772]]}, "notes_on_the_results": {"known_limit": "Where our DFT code holds a lanthanide's 4f shell in the core, it uses pslibrary's PAW files with an added f projector. That projector was set by agreement with VASP, so a repeat in VASP isn't wholly independent. "}, "run_times": ["melt and quench of 2 cells with the learned potential PET-MAD, 64 runs (164 atoms): 2,799 to 5,466 s each on 4 vCPUs (AMD EPYC, Intel Xeon).", "r²SCAN relaxation in our DFT code, 128 runs (164 atoms): 192 to 1,588 s each on 16 vCPUs (AMD EPYC, Intel Xeon).", "HSE06 single point in our DFT code, 4 runs (164 atoms): 889 to 1,066 s each on 16 vCPUs (Intel Xeon)."]}